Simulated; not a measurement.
{"formula": "Sr4BiAs2", "space_group": "I-42d", "property": "optical response and colour of a metal", "method": {"name": "r²SCAN+rVV10", "program": "dft", "known_error": "In our tests on 21 metals, its reflectance near 633 nm missed the measured one by 4 percentage points in the median, but by 19 to 28 in copper, TiN and AuAl₂, and in an earlier test by 38 in VN."}, "notes": ["The spectrum is that of independent particles, without local fields or spin–orbit coupling. The free electrons' damping isn't calculated, but taken as 0.1 eV. The transitions between bands are smeared by 0.1 eV, and their lifetimes, which would smooth peaks and dips, are left out.", "A reflectance is a flat surface's at normal incidence, and the colour is that of its mirror reflection in daylight. They and ε are means over polarisations. The film is free-standing and has that mean ε, and the sunlight is AM1.5G. The sphere is far smaller than the wavelength, and a value for a range is a mean over photon energy.", "The lowest plasmon is taken as the first energy at which ε₁ rises through zero with an ε₂ under 2, or under 5 if that zero is sharp. The strongest peak of energy loss can lie far higher. Over 8 eV ε₁ often grazes zero, so the plasmon can be many eV wide, and another zero could have counted. Its energy hasn't been tested against measurement."], "caution": "The crystal's structure or ground state is in some doubt; see the notes after the results.", "structure": {"cell": {"a": 9.688, "c": 9.58}, "sites": [["Sr", "16e", 0.0731, 0.1732, 0.3134], ["Bi", "4a", 0, 0, 0], ["As", "8d", 0.3734, 0.25, 0.125]], "relaxed_in": "r²SCAN+rVV10", "starting_structure": "a calculated one from the Alexandria database"}, "values": {"unscreened_plasma_energy_of_free_electrons_eV": 1.66, "polarisation_of_plasmon_and_onset": "none, as they are those of the mean ε", "lowest_plasmon_eV": 12.51, "interband_onset_eV": null, "reflectance_percent": {"450 nm": 38, "550 nm": 27, "633 nm": 19, "650 nm": 17}, "permittivity_at_633_nm": {"ε1": 6.4, "ε2": 0.24}, "interband_ε2": {"0.5 eV": 27, "0.75 eV": 8.2, "1 eV": 7.4, "1.25 eV": 3.7, "1.5 eV": 1.7, "2 eV": 0.19, "3 eV": 10, "5 eV": 9.0}, "colour_CIELAB": {"L*": 58, "a*": -4, "b*": -15, "C*": 16}, "sunlight_absorbed_by_an_opaque_piece_percent": 71, "daylight_through_a_10_nm_film_percent": 75, "width_of_hyperbolic_range_eV": 0.0, "absorption_of_a_small_sphere_in_water_um2_per_um3": {"400 to 700 nm": 5.7, "700 to 1350 nm": 11}, "mean_interband_ε2_from_800_to_2500_nm": 7.4}, "ground_state": {"method": "r²SCAN+rVV10", "program": "dft", "energy_above_hull_meV_per_atom": 62, "magnetic_order": "none"}, "notes_on_the_results": {"notes": ["The free electrons' plasma energy is 1.66 eV (1.7 across c and 1.6 along c). The mean ε₁ first rises through zero at 0.27 eV, but with an ε₂ of 57 that is too damped to count as a plasmon. The lowest zero that is sharp, or has little loss, is the plasmon at 12.51 eV.", "Up to 8 eV, the mean ε₂ of the transitions between bands has local peaks of 11 at 2.9 eV and 9.8 at 4.8 eV. It is already over 1 at 0.3 eV, the lowest energy that is looked at, so no onset is given. But it falls under 1 higher up. Counting only energies below 5 eV, it stays there longest from 1.60 eV, and that stretch ends at 2.30 eV. A clear window, in which it stays under 1 just above the plasmon, is looked for only where the plasmon lies under 5 eV.", "At 633 nm, depending on the polarisation, it reflects 20% across c and 17% along c, a contrast of 2 points by the unrounded values.", "Between 0.5 and 5 eV, a small sphere of it in water absorbs with its most prominent peak at 1.21 eV, where its cross-section for each volume is 20 μm² per μm³ and ε is −1.4 + 4.2i for the polarisation that absorbs most. By 5 eV that cross-section has risen further, to 50. The sphere's plasmon needs ε₁ near −3.5 and a small ε₂.", "From 5.11 eV to 5.29 eV, ε₁ is negative for one polarisation and positive for another. But to count as hyperbolic it has to be larger in size than ε₂ in both, and no such range is 0.05 eV wide. Within that stretch it comes nearest at 5.23 eV, where ε is −0.40 + 8.3i across c and 0.34 + 7.8i along c.", "The remaining notes are on the crystal's structure and ground state.", "Spin–orbit coupling takes the ground state's density of states at the Fermi level from 0.81 to 0.60 per eV per atom. So large a change may come from a sharp peak, and is then unreliable."]}, "run_times": {"this_property": ["r²SCAN+rVV10 single point with independent-particle optics (14 atoms, 192 k-points, 246 bands, k·p interpolation between the k-points): 71 s on 16 vCPUs (AMD EPYC)."]}}